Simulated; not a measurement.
{"formula": "Y3Se2", "space_group": "R-3m", "property": "orbital make-up of the electronic states", "method": {"name": "r²SCAN+rVV10, with Löwdin's projections of the states", "program": "our DFT code", "known_error": "In our tests on 61 crystals, our DFT code and VASP agreed within 0.05 eV on a centre and 1 point on a share nine times in ten, but another choice of orbitals often changes a share by 10 to 60% of itself, and typically moves a centre by 0.1 eV, or by 0.3 for an early metal's d and 0.7 for a metal's p."}, "notes": ["Our DFT code projects the states on free atoms' orbitals, made orthogonal by Löwdin's method, and our own script averages over energy, so counts and shares are approximate.", "A shell's centre is the mean energy of the middle 80% of its filled states, over all its element's atoms, and its marks are the means around their 10% and 90% points. Its count includes its share of the bonds, so a formally empty shell has one too.", "Energies are from the Fermi level, and states are counted down to −17 eV. A shell may have gaps between its marks, so its centre is a mean and needn't be a level. Weight in a distant band can pull a mark far out, and the centre too.", "Densities of states are of both spins, and are converged to about 5%, except beside narrow peaks and in dips. Those at the Fermi level are averaged over about 0.1 eV, so beside a steep edge they take in its tail.", "The rest of the states lies in shells that aren't named, such as most elements' outer s, or in no orbital, as between the atoms. Most metals' empty p shells aren't projected on, so their neighbours' counts and shares take in part of that weight.", "The d shell of Y is wide enough to take in part of the neighbours' states, so its weight in the filled states and at the Fermi level can be too high.", "These states are calculated without spin–orbit coupling, which would split Se 4p."], "caution": "The crystal's structure or ground state is in some doubt; see the notes after the results.", "structure": {"cell": {"a": 3.922, "c": 29.542}, "sites": [["Y", "3a", 0, 0, 0], ["Y", "6c", 0, 0, 0.214], ["Se", "6c", 0, 0, 0.3918]], "relaxed_in": "r²SCAN+rVV10", "starting_structure": "a calculated one from the Alexandria database"}, "values": {"filled_shells": {"Y 4d": {"electrons_per_atom": 2.1, "centre_eV": -2.69, "lower_mark_eV": null, "upper_mark_eV": -0.4}, "Se 4p": {"electrons_per_atom": 4.6, "centre_eV": -5.1, "lower_mark_eV": -6.2, "upper_mark_eV": -4.1}}, "states_at_the_fermi_level_per_eV_per_atom": 0.49, "mean_states_per_eV_per_atom_in_ranges_from_the_fermi_level": {"−1.5 to 0 eV": 0.51, "−0.3 to 0 eV": 0.38, "0 to 0.3 eV": 0.77, "0 to 1.5 eV": 0.72}, "shares_at_the_fermi_level_percent": {"Y 4d": 82, "Se 4p": 5, "the rest": 13}, "states_at_the_fermi_level_per_eV_per_atom_of_its_element": {"Y 4d": 0.67, "Se 4p": 0.062}}, "ground_state": {"method": "r²SCAN+rVV10", "program": "our DFT code", "energy_above_hull_meV_per_atom": 0, "magnetic_order": "ferromagnetic"}, "notes_on_the_results": {"notes": ["Part of Y 4d lies far down, among the s bands, which pull its lower mark down to −8.7 eV, so that isn't given as a value.", "Within 1.5 eV of the Fermi level the density of states, per eV and atom and averaged over about 0.1 eV, is highest (0.95) at the upper end of that range. Within 1.5 eV of the Fermi level it is lowest (0.37) at −0.15 eV.", "The remaining notes are on the crystal's structure and ground state.", "DFT often gives a metal weak moments that the real one lacks, so this one's may not be real."]}, "run_times": {"this_property": ["Our DFT code, r²SCAN+rVV10 single point with density of states, 2 runs (5 atoms, 11×11×11 k-mesh, 19×19×19 k-mesh for the density of states, spin-polarised): 54 to 56 s each on 16 vCPUs (AMD EPYC)."]}}